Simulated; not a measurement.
{"formula": "LaMg5P4", "space_group": "P-3m1", "property": "relaxed structure and formation energy", "method": {"name": "r²SCAN", "program": "dft", "known_error": "On compounds other than oxides and halides in our tests, it missed measured formation enthalpies by 0.06 eV per atom and volumes by 1.6% on average. Its competing phases and elements may have used any of our builds. Put on one zero, their energies agreed within 0.13 meV per atom in nine of ten, but about one magnetic run in fifty ended in another state."}, "notes": ["A learned potential took the relaxation's first steps, and DFT finished it. No distortion of lower symmetry was looked for, except any that an order of spins or orbitals brings, so the crystal may be unstable against one.", "The hull is built from a list of measured and predicted phases of these elements, in the same method. Most of those were relaxed by a learned potential and then loosely by DFT, which in a few left the potential's cell as it was.", "The states at the Fermi level are averaged over about 0.1 eV.", "A label such as Mg1 counts that element's sites, in the structure's order.", "The formation energy is relative to double hcp La, hcp Mg and black P (measured enthalpies usually start from red P or else from white P, which lies higher).", "Our list of phases has no other structure of this formula, so none was compared."], "values": {"formation_energy_eV_per_atom": -0.968, "energy_above_hull_meV_per_atom": 20, "cohesive_energy_eV_per_atom": 3.57, "band_gap_eV": 0.0, "states_at_fermi_level_per_eV_per_atom": 0.15, "unenhanced_sommerfeld_coefficient_mJ_per_K2_per_mol_of_atoms": 0.35, "density_g_per_cm3": 3.06, "volume_Å3_per_atom": 20.89, "magnetic_order": "none", "dimensions_of_bonding": 3, "is_polar": false, "nearest_neighbours_Å": {"Mg–P": 2.54, "La–P": 3.07}, "neighbours": {"La": "6 P at 3.07 Å and 6 Mg at 3.59 Å [LaP₆ octahedron, angles 86 to 94°]", "Mg1": "6 P at 2.87 Å [MgP₆ octahedron, angles 86 to 94°]", "Mg2": "4 P (3 at 2.54 and 1 at 2.65 Å), 3 Mg at 3.08 Å and 3 La at 3.59 Å [MgP₄ tetrahedron]", "Mg3": "4 P (3 at 2.54 and 1 at 2.66 Å) [MgP₄ tetrahedron]", "P1": "7 Mg (3 at 2.54, 1 at 2.65 and 3 at 2.87 Å)", "P2": "4 Mg (3 at 2.54 and 1 at 2.66 Å) and 3 La at 3.07 Å"}, "lowest_mixture_of_other_formulas": [{"formula": "Mg3P2", "space_group": "Ia-3", "share_of_atoms": 0.5, "formation_energy_eV_per_atom": -0.824, "structure_is_from": "the Materials Project"}, {"formula": "LaMg2P2", "space_group": "P-3m1", "share_of_atoms": 0.5, "formation_energy_eV_per_atom": -1.153, "structure_is_from": "OQMD"}], "energy_above_that_mixture_meV_per_atom": 20}, "structure": {"cell": {"a": 4.202, "c": 13.661}, "sites": [["La", "1a", 0, 0, 0], ["Mg", "1b", 0, 0, 0.5], ["Mg", "2d", "1/3", "2/3", 0.1939], ["Mg", "2d", "1/3", "2/3", 0.6674], ["P", "2d", "1/3", "2/3", 0.3879], ["P", "2d", "1/3", "2/3", 0.8619]], "relaxed_in": "r²SCAN", "before_relaxation": {"source": "a calculated one, made by putting other elements into a structure from the Materials Project or the Crystallography Open Database and relaxing it with the learned potential PET-OMat", "space_group": "P-3m1", "cell": {"a": 4.221, "c": 13.655}, "sites": [["La", "1a", 0, 0, 0], ["Mg", "1b", 0, 0, 0.5], ["Mg", "2d", "1/3", "2/3", 0.1938], ["Mg", "2d", "1/3", "2/3", 0.6667], ["P", "2d", "1/3", "2/3", 0.3892], ["P", "2d", "1/3", "2/3", 0.8634]]}}, "notes_on_the_results": {"notes": ["Through its 6 P, La shares edges with 6 La and 6 Mg, and corners with 12 Mg. Through its 6 P, Mg1 shares edges with 12 Mg, and corners with 12 Mg (Mg–P–Mg 122 to 165°). Through its 4 P, Mg2 shares edges with 3 La and 3 Mg, and corners with 3 La and 9 Mg (Mg–P–Mg 111 to 122°). Through its 4 P, Mg3 shares edges with 6 Mg, and corners with 3 La and 9 Mg (Mg–P–Mg 112 to 165°).", "No lower state came from starting with parallel or opposed spins."]}, "run_times": {"relaxation_and_ground_state": ["r²SCAN single point, 7 runs (10 atoms): from 8 s (225 k-points, light settings) to 19 s (576 k-points) on 4 vCPUs (AMD EPYC), summing to 84 s.", "r²SCAN single point, 3 runs (20 atoms, spin-polarised, light settings): from 9 s (144 k-points) to 12 s (150 k-points) on 16 vCPUs (AMD EPYC), summing to 32 s.", "r²SCAN relaxation (10 atoms, 225 k-points, 5 steps): 8 s on 16 vCPUs (AMD EPYC).", "r²SCAN single point with band energies (10 atoms, 225 k-points, bands at 146 k-points): 8 s on 16 vCPUs (AMD EPYC).", "Together these used 18 vCPU-minutes."]}}